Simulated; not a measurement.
{"formula": "Sr2YAlCr2O7", "space_group": "Ima2", "property": "band gap", "method": {"name": "HSE06, without phonons or spin–orbit coupling", "program": "dft", "known_error": "In our tests on 44 magnetic insulators of 3d metals, HSE06 missed the measured gap, mostly an edge of absorption, by 0.7 eV on average, and was usually too wide."}, "notes": ["Excitations within a partly filled d shell can absorb light far below this gap.", "Coordinates of k are in the reciprocal axes of the conventional cell.", "The remaining notes are on the crystal's structure and ground state.", "r²SCAN+U can choose the wrong magnetic order, or give one to a crystal that really has none."], "caution": "The crystal's structure or ground state is in some doubt; see the notes after the results.", "values": {"band_gap_eV": 3.13, "gap_type": "direct", "valence_top_at": "zone-boundary point k = (1, 0, 0)", "conduction_bottom_at": "zone-boundary point k = (1, 0, 0)", "least_direct_gap_eV": 3.13, "sizes_of_the_largest_moments_within_atomic_spheres_μB": {"Cr": 2.8}}, "structure": {"cell": {"a": 22.187, "b": 5.613, "c": 5.465}, "sites": [["Sr", "8c", 0.1547, 0.0207, 0], ["Y", "4a", 0, 0, 0.0032], ["Al", "4b", 0.25, 0.5742, 0.9751], ["Cr", "8c", 0.0702, 0.5007, 0.0073], ["O", "4b", 0.25, 0.6625, 0.66], ["O", "8c", 0.0654, 0.2253, 0.2321], ["O", "8c", 0.0694, 0.7236, 0.2848], ["O", "8c", 0.1795, 0.0558, 0.5257]], "relaxed_in": "r²SCAN+U (U = 1 eV on Cr)", "starting_structure": "a calculated one from the Materials Project"}, "ground_state": {"method": "r²SCAN+U", "program": "dft", "energy_above_hull_meV_per_atom": 50, "band_gap_eV": 2.36, "magnetic_order": "antiferromagnetic"}, "notes_on_the_results": {"notes": ["The remaining notes are on the crystal's structure and ground state.", "The lowest calculated mixture of competing phases rests on the fitted energy of Cr, with which that metal's compounds are usually off by 0.1 eV for each of its atoms, and seldom by over 0.3. Alloys and other metal-rich compounds of Cr are left out in r²SCAN+U, and one of them might lower the mixture."]}, "run_times": {"this_property": ["HSE06 single point with band energies (26 atoms, 25 k-points, bands at 6 k-points, spin-polarised): 1.8 min on 16 vCPUs (AMD EPYC)."]}}